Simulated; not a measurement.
{"fragment": "CH", "formula": "CH", "covered_by": "N*, 15 in the cell, or 12.1 a nm²", "face": "tetragonal WSi₂(112)", "about": "Part of a network of reactions for the thermal atomic layer deposition of WSi2 on itself. The slab was cut from the crystal at rev-vdW-DF2's lattice (a = 3.226, c = 7.858 Å), and is 8.4 Å thick, with its lowest 57% of atoms held and Si outermost. In rev-vdW-DF2 it had the lowest surface energy of 19 endings of 9 low-index faces that aren't polar, each in its smallest cell, at chemical potentials midway between those of the film's equilibria with its two neighbouring solids. In rev-vdW-DF2's tests of this slab with Cl, CO and an adatom, a finer k-mesh than the energies' moved an energy of adsorption by up to 0.005 eV (0.3%), a wider cell (where the site was the same) by 0.04 eV (2.4%), and more held layers by 0.09 eV (5.5%), where the percentages are of those energies' mean size. Its outer atoms shift off their symmetric places, in patterns that lie within 0.02 eV a cell of one another. The film is taken to be this form of the crystal, though it may grow in another, or be amorphous.", "method": "Plane-wave PAW DFT in our DFT code. rev-vdW-DF2 made the structures and vibrations, from starts that learned potentials proposed, and r²SCAN+rVV10, optB88-vdW and RPBE are single points on those structures. optB88-vdW is close kin to rev-vdW-DF2, so their agreement shows little. RPBE has no dispersion, so it binds large fragments too weakly, to the slab and to each other. A star marks what is adsorbed. Energies are electronic, with no zero-point energy unless they say so. PET-MAD ran with D3 dispersion. The slab is W24Si60, with its lowest 48 atoms held, in a cell of 1.24 nm² by 22.5 Å, with a dipole correction. Its k-mesh is 2×2 shifted for structures and 3×3 for energies, which are extrapolated from a Gaussian smearing of 0.2 eV. Each energy had a search for lower electronic states. rev-vdW-DF2's also tested for a magnet, and the other methods have spin only where it found one. In a bond or a structure the slab's atoms are marked (s) and the layer's (l), and z is from the slab's highest atom under the layer alone. Atoms count as bonded within 1.22 times the sum of their covalent radii plus 0.1 Å, and hollows of different stacking aren't told apart. Wavenumbers are with the slab held still, so by the reduced mass the stretch of a bond to one of its atoms is too low, by up to about half where that atom is much the lighter. The layer is held still too, so the stretch of a heavy atom's bond to one of its light atoms can be several times too low. The layer's copies are spectators, and whatever the equation names is added to them. Every structure has that same count, which stay whole on the slab but are arranged anew, and its energy is taken against the layer alone, as its own search arranged it, which needn't be the lowest way. What is added can squeeze the spectators into the rest of a small cell, which can cost more than on a wide face at this coverage. Only a metal atom that is added, bare or in a complex, may bond to spectators, and not if one of its ligands is their like. Any other bond to one counts as another species, and so as another step. Whether such a layer would form, or last at a process's temperature, isn't tested here.", "the_layer_alone_in_rev-vdW-DF2": {"copies_by_their_bonds": {"N to 2 Si and 1 W": 11, "N to 3 Si": 2, "N to 3 Si and 1 W": 2}, "copies_under_a_slab_atom": 2, "it_rebuilds_the_face": "It moves atoms of the slab by up to about 1.5 Å."}, "known_errors": ["Against 9 binding energies of H, O and small molecules on Ru, Rh and Ir, derived from measurements, the mean absolute error was 0.33 eV (29% of the mean size) in rev-vdW-DF2, 0.49 (43%) in r²SCAN+rVV10, 0.33 (29%) in optB88-vdW and 0.29 (25%) in RPBE. In rev-vdW-DF2, all of them were too strong. RPBE's error is mostly that of NH₃ and two alkanes, which it binds too weakly or not at all. In rev-vdW-DF2, 7 differences between them of over 0.2 eV (0.61 on average) were 25% off, and 100% had the right sign. So rev-vdW-DF2 missed our pass mark (0.2 eV and 25%, with differences under 50% off and 85% right in sign). Trends between faces are barely tested. No measured case had a halogen, a precursor or a large ligand, or was on Mo or a compound.", "That check is of clean faces. Among spectators only two values were checked, water's binding among O on Ru and CO's barrier to burning among O on Rh (with 0.44 of a layer, against the measured 0.5), and the mean absolute error was 0.18 eV (20% of the mean size) in rev-vdW-DF2, 0.33 (37%) in r²SCAN+rVV10, 0.18 (21%) in optB88-vdW and 0.27 (30%) in RPBE. These are too few for a pass.", "A lower arrangement may exist. A fragment that is no step's reactant has seldom had such a start.", "Of 161 random states and tops on covered faces, a search twice as long from another seed found one lower by over 0.1 eV for 29 (18%), by 1.12 eV at most, and only a higher one for 25. It found one for 1 of the 2 that had none.", "In 14 random cases with no spin in the narrower cells, VASP's r²SCAN+rVV10 gave the saddles' heights over their two ends within 0.008 eV of this program's on average (1.0% of their mean size), and 0.04 eV at worst."], "search": "The learned potential PET-MAD relaxed 118 starts, and then 64 changes to the lowest. Some were set aside, as two spectators came within bonding distance (31 starts); it bonded to a spectator (19 starts); one of the slab's atoms left its site (4 starts). Another learned potential relaxed the lowest again. DFT relaxed 5 of the proposed structures.", "reaction": "CH4(g) → CH* + 1.5 H2(g)", "its_energy_eV": {"covered": {"rev-vdW-DF2": 0.99, "r²SCAN+rVV10": 0.92, "optB88-vdW": 0.9, "RPBE": 1.45, "range": "0.55 eV, 52% of their mean size (0.09 eV without RPBE)", "signs": "agree"}, "clean": {"rev-vdW-DF2": 0.76, "r²SCAN+rVV10": 0.81, "optB88-vdW": 0.75, "RPBE": 1.14}}, "rise_from_the_clean_face_eV": {"rev-vdW-DF2": 0.22, "r²SCAN+rVV10": 0.11, "optB88-vdW": 0.15, "RPBE": 0.31, "range": "0.20 eV, 101% of their mean size (0.11 eV without RPBE)", "signs": "agree"}, "in_rev-vdW-DF2": {"bonded": "C to 2 Si and 1 W", "bonded_on_the_clean_face": "C to 2 Si and 1 W", "bonds_to_the_slab_Å": {"C1–Si(s)": [1.8, 1.81], "C1–W(s)": [2.37]}, "own_bonds_Å": {"C1–H2": 1.09}, "bader_charge_e": -1.73, "bader_charges_e": {"C1": -1.83, "H2": 0.11}, "work_function_eV": {"the_layer_alone": 5.11, "with_it": 4.89}, "wavenumbers_cm-1": "348 580 745 792 996 3039", "to_the_nearest_spectators_Å": ["C1–N(l) 2.74", "C1–N(l) 2.94", "C1–N(l) 2.94"], "structure_Å": "C1 0.00 0.00 -0.17; H2 -0.49 -0.43 0.71; W(s) -1.53 -0.38 -1.94; Si(s) 1.46 -0.91 -0.75; Si(s) -0.43 1.68 -0.66; N(l) -2.67 -0.55 0.14; N(l) 2.74 0.22 -1.22; N(l) -0.63 -2.68 -1.21"}, "doubts": ["Some of these results are doubtful; see the notes after them."], "notes_on_the_results": {"doubts": ["CH*, with the layer, moves an atom of the slab by about 1.85 Å, so it doesn't simply lie on the face as that was cut.", "CH* on the clean face moves distant atoms of the slab by up to 0.43 Å, so its energy may include a change of the face itself."]}, "run_times": ["a search for a fragment's layers with the learned potential PET-MAD (102 atoms): 2,433 s on 16 vCPUs (AMD EPYC).", "anneals by molecular dynamics, and relaxations with a learned potential, and not DFT (99 atoms): 114 s on one shared H100.", "relaxations with a learned potential, and not DFT, 2 runs (99 to 101 atoms): 1 to 2 s each on one shared H100.", "rev-vdW-DF2 relaxation of a slab in our DFT code, 10 runs (99 to 101 atoms): 86 to 328 s each on 16 vCPUs (AMD EPYC, Intel Xeon).", "rev-vdW-DF2 single point on a slab in our DFT code, with a search for lower electronic states, 3 runs (99 to 101 atoms): 40 to 253 s each on 16 vCPUs (AMD EPYC, Intel Xeon).", "a search for a fragment's poses with the learned potential PET-MAD (86 atoms): 126 s on 16 vCPUs (AMD EPYC).", "a search for a fragment's poses among spectators with the learned potential PET-MAD (101 atoms): 710 s on 16 vCPUs (AMD EPYC).", "r²SCAN+rVV10 single point on a slab in our DFT code, with a search for lower electronic states, 2 runs (99 to 101 atoms): 94 to 146 s each on 16 vCPUs (AMD EPYC).", "optB88-vdW single point on a slab in our DFT code, with a search for lower electronic states, 2 runs (99 to 101 atoms): 41 to 68 s each on 16 vCPUs (AMD EPYC, Intel Xeon).", "RPBE single point on a slab in our DFT code, with a search for lower electronic states, 2 runs (99 to 101 atoms): 31 to 42 s each on 16 vCPUs (AMD EPYC).", "rev-vdW-DF2 force constants of an adsorbate by finite differences in our DFT code (101 atoms): 238 s on 16 vCPUs (Intel Xeon)."]}